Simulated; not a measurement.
{"formula": "Y2Ag3", "space_group": "Fdd2", "property": "Bader charges", "method": {"name": "r²SCAN, with Bader's analysis of the density", "program": "our DFT code", "known_error": "In our tests on over 100 crystals, our DFT code's and VASP's mean charges of an element differed by 0.01 e in the median, and by about 0.3 e at most, in perchlorates, where our DFT code's match a calculation with all the electrons."}, "notes": ["A Bader charge is not an oxidation state: in a salt it's usually smaller, and in an alloy it also counts how the atoms share the space.", "Our own script averages the atoms' charges, and gives any maximum of the density on a bond between two like atoms of a non-metal or metalloid to those atoms.", "Electrons between the atoms, as in an electride, count as an atom's unless the density has a maximum there."], "caution": "The crystal's structure or ground state is in some doubt; see the notes after the results.", "structure": {"cell": {"a": 10.081, "b": 15.473, "c": 5.881}, "sites": [["Y", "16b", 0.0771, 0.1979, 0], ["Ag", "8a", 0, 0, 0.1601], ["Ag", "16b", 0.0679, 0.1203, 0.5071]], "relaxed_in": "r²SCAN", "starting_structure": "a calculated one from the Alexandria database"}, "values": {"mean_charges_e": {"Y": 1.61, "Ag": -1.07}, "mean_basin_volumes_Å3": {"Y": 17.6, "Ag": 26.5}}, "ground_state": {"method": "r²SCAN", "program": "our DFT code", "energy_above_hull_meV_per_atom": 89, "magnetic_order": "none"}, "notes_on_the_results": {"notes": ["The remaining notes are on the crystal's structure and ground state.", "Another structure of this formula, one from Alexandria in space group I4/mmm, lies 71 meV per atom below the crystal."]}, "run_times": {"this_property": ["Our DFT code, r²SCAN single point with Bader charges (10 atoms, 448 k-points): 2.2 min on 4 vCPUs (Intel Xeon)."]}}